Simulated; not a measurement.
{"formula": "NiAu5", "space_group": "C2/m", "property": "magnetic ground state among collinear orders", "method": {"name": "r²SCAN", "program": "dft", "known_error": "On metals of V to Ni other than oxides and halides in our tests, it told rightly whether a magnet has a net moment or is an antiferromagnet in 82 of 96, made strong magnets' net moments 14% too large on average, and gave moments to 13 of 22 that have no magnetic order. Its competing phases and elements may have used any of our builds. Put on one zero, their energies agreed within 0.13 meV per atom in nine of ten, but about one magnetic run in fifty ended in another state."}, "notes": ["The moments are spins alone, and a site's is that within a sphere whose radius is about 0.4 of its atom's shortest bond.", "The values with spin–orbit coupling rest on a further run, with no atom moved and the spins started along c. All the others leave it out.", "Plain r²SCAN's moments in the antiferromagnetic metals that we tested were about right where the measured ones are large, but 1 to 2 μB too high where those are about 2 μB or less. Plain r²SCAN also gives moments, small or large, to many metals that have no magnetic order."], "caution": "Some of these results are doubtful; see the notes after them.", "structure": {"cell": {"a": 9.745, "b": 2.922, "c": 7.512, "beta": 112.57}, "sites": [["Ni", "2a", 0, 0, 0], ["Au", "2c", 0, 0, 0.5], ["Au", "4i", 0.3314, 0, 0.6853], ["Au", "4i", 0.349, 0, 0.1541]], "relaxed_in": "r²SCAN", "starting_structure": "a calculated one from the Alexandria database"}, "values": {"magnetic_order": "antiferromagnetic", "kind_of_order_is_decided_in_this_method": false, "net_moment_μB_per_formula_unit": 0.0, "site_moments_μB": {"Ni": [0.64, -0.64]}, "with_spin_orbit": {"sizes_of_spin_moments_μB": {"Ni": 0.63}}, "without_it_on_the_same_k_points": {"sizes_of_spin_moments_μB": {"Ni": 0.66}}, "list_of_orders": [{"order": "the ground state's order (spins opposed in none of the Ni–Ni pairs at 2.92 Å, all at 5.09 Å and none at 7.36 Å)", "energy_meV_per_magnetic_atom": -3.3}, {"order": "spins opposed in none of the Ni–Ni pairs at 2.92 Å, none at 5.09 Å and all at 7.36 Å", "energy_meV_per_magnetic_atom": -2.5}, {"order": "parallel spins", "energy_meV_per_magnetic_atom": 0}, {"order": "spins opposed in none of the Ni–Ni pairs at 2.92 Å, all at 5.09 Å and all at 7.36 Å", "energy_meV_per_magnetic_atom": 5.4}]}, "ground_state": {"method": "r²SCAN", "program": "dft", "energy_above_hull_meV_per_atom": 62}, "notes_on_the_results": {"notes": ["By their coarse meshes of k-points, the list's energies can be several meV off.", "The magnetic order is undecided, since the lowest states are too close to rank with confidence. One of them has a net moment of 0.6 μB per formula unit, and the values are for another. Spins are parallel out to 2.92 Å, and opposed in all of the Ni–Ni pairs at 5.09 Å and in none at 5.84 Å.", "This is the lowest state found from eight collinear starts. The list's distances and energies, per Ni, are from rougher runs with fewer k-points, on the structure relaxed from parallel spins. With the full k-points, and relaxed only where that promised a gain, this state lies 1.6 meV per Ni below parallel spins. Relaxing this order promised next to no gain, so its structure is the one to which the parallel start relaxed. The list leaves out further states, from +14.1 up."]}}